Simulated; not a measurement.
{"step": "MoO(OH)* + H* → MoO* + H2O*", "face": "Mo(321)", "about": "Part of a network of reactions for the thermal atomic layer deposition of Mo on itself. The slab was cut from the crystal at rev-vdW-DF2's lattice (a = 3.149 Å), and is 8.2 Å thick, with its lowest 45% of atoms held. It has narrow (110) terraces, between close-packed steps. In rev-vdW-DF2's tests of this slab with Cl, CO and an adatom, a finer k-mesh than the energies' moved an energy of adsorption by up to 0.02 eV (0.9%), a wider cell (where the site was the same) by 0.010 eV (0.5%), and more held layers by 0.007 eV (0.4%), where the percentages are of those energies' mean size.", "method": "Plane-wave PAW DFT in our DFT code. rev-vdW-DF2 made the structures and vibrations, from starts that learned potentials proposed, and r²SCAN+rVV10, optB88-vdW and RPBE are single points on those structures. optB88-vdW is close kin to rev-vdW-DF2, so their agreement shows little, and RPBE has no dispersion, so it binds large fragments too weakly. A star marks what is adsorbed. Each fragment is alone in its cell on a clean face, where a film that grows is crowded and rough. Energies are electronic, with no zero-point energy unless they say so. The slab is Mo66, with its lowest 30 atoms held, in a cell of 1.11 nm² by 25 Å, with a dipole correction. Its k-mesh is 2×2 shifted for structures and 3×3 for energies, which are extrapolated from a Gaussian smearing of 0.2 eV. Each energy had a search for lower electronic states. rev-vdW-DF2's also tested for a magnet, and the other methods have spin only where it found one. Wavenumbers are with the slab held still, so by the reduced mass the stretch of a bond to one of its atoms is too low, by up to about half where that atom is much the lighter. Reactants and products are each at their lowest found, and apart, from runs that aren't among those timed here. Atoms count as bonded within 1.22 times the sum of their covalent radii plus 0.1 Å, and hollows of different stacking aren't told apart.", "search": "The learned potential PET-MAD began 36 scans and 80 guesses with the bonds half made, and refined the lowest, which it also tried at 24 other places. Another learned potential climbed from 32 copies of the lowest tops. DFT tried 2 of the lowest paths, and a lower one may exist. Moves between sites and conformers are taken to be faster than the step. One calculator jumped between all these structures, which is the likely cause of any warning on its trajectory's energy.", "known_errors": ["Against 15 barriers of small molecules on Ru, Rh, Ir and NiAl, derived from measurements (three are those of functionals that match molecular beams, one of them RPBE), the mean absolute error was 0.41 eV (46% of the mean size) in rev-vdW-DF2, 0.50 (55%) in r²SCAN+rVV10, 0.35 (39%) in optB88-vdW and 0.16 (18%) in RPBE. On average rev-vdW-DF2 put the 7 from the gas 0.56 eV (77%) too low, the 5 splittings on the surface 0.29 eV (31%) too low and the 3 recombinations 0.28 eV (22%) too high. In rev-vdW-DF2, 29 differences between them of over 0.2 eV (0.87 on average) were 58% off, and 86% had the right sign. So rev-vdW-DF2 missed our pass mark (0.2 eV and 25%, with differences under 50% off and 85% right in sign). RPBE met it. Trends between faces are barely tested. No measured case had a halogen, a precursor or a large ligand, or was on Mo or a silicide.", "In all 26 whole reactions that were checked against tabulated enthalpies (of metal halides, carbonyls and RuO₄), all four methods put the way from the gaseous precursor to the film too far uphill, by a mean 1.6 to 1.9 eV a molecule (47% to 57% of the mean size). Their spread doesn't show this error, and how it's shared among the steps is unknown.", "A random 162 steps were searched again on PET-MAD alone, about three times as hard and from another seed. In rev-vdW-DF2 its top was over 0.1 eV lower (about 14% of a typical barrier) in 24, and that much higher in 11. Only 10 of the lower ones were converged saddles that lead to the products, and those were at most 0.5 eV lower.", "As a test of the program alone, VASP made r²SCAN+rVV10 single points on the same structures for 1099 steps of smaller fragments without spin. Its barriers differed from our DFT code's by a mean 0.004 eV (0.6% of their mean size), and by at most 0.03."], "outcome": "On the lowest proposed path DFT couldn't converge this step's saddle, so the barrier is only an estimate, which may be too high or too low. The top is no stationary point: DFT relaxed it with its reacting coordinates held where PET-MAD's path was highest, and with springs on any other bond within the adsorbate that was about to part. ", "reaction_energy_eV": {"rev-vdW-DF2": 1.25, "r²SCAN+rVV10": 1.34, "optB88-vdW": 1.29, "RPBE": 1.1, "range": "0.24 eV, 19% of their mean size (0.09 eV without RPBE)", "signs": "agree"}, "in_rev-vdW-DF2": {"apart": {"MoO(OH)*": "Mo to 6 Mo; O to 1 Mo; O to 2 Mo", "H*": "H to 2 Mo", "MoO*": "Mo to 6 Mo; O to 2 Mo", "H2O*": "O to 1 Mo"}, "at_the_top": {"bonds_to_the_slab_Å": {"Mo1–Mo(s)": [2.42, 2.55, 2.83, 2.83, 2.98, 3.12], "O2–Mo(s)": [2.37, 2.42], "O4–Mo(s)": [2.03, 2.07]}, "own_bonds_Å": {"O2–H3": 0.98, "Mo1–O4": 2.06, "O2–H5": 1.05}, "bader_charge_e": -1.01, "bader_charges_e": {"Mo1": 0.24, "O2": -1.2, "H3": 0.57, "O4": -1.11, "H5": 0.5}, "work_function_eV": {"clean": 4.45, "with_it": 3.94}, "d_band_centre_of_the_bonded_atoms_when_clean_eV": -0.18, "largest_move_of_a_slab_atom_Å": 0.13, "wavenumbers_cm-1": "104 117 130 143 201 240 303 362 427 488 572 686 1381 2368 3518", "structure_Å": "Mo1 0.00 0.00 0.70; O2 3.52 1.66 1.86; H3 3.61 1.91 2.80; O4 -1.53 -1.18 1.43; H5 2.69 1.03 1.71; Mo(s) 1.08 -1.79 -1.41; Mo(s) -0.96 0.10 -1.52; Mo(s) 0.00 2.48 -0.66; Mo(s) 2.00 0.63 -0.74; Mo(s) -0.90 -2.60 0.07; Mo(s) -2.99 -0.69 0.12; Mo(s) 2.98 3.09 0.04; Mo(s) 5.01 1.07 0.04"}}, "run_times": ["a search for a fragment's poses with the learned potential PET-MAD (70 atoms): 382 s on 16 vCPUs (AMD EPYC).", "a search for a step's saddles with the learned potential PET-MAD (71 atoms): 3,048 s on 16 vCPUs (AMD EPYC).", "rev-vdW-DF2 search for a saddle and its ends in our DFT code, with the learned potential PET-MAD choosing the steps (71 atoms): 3,928 s on 16 vCPUs (AMD EPYC).", "rev-vdW-DF2 relaxation of a slab in our DFT code (66 atoms): 29 s on 16 vCPUs (AMD EPYC).", "rev-vdW-DF2 single point on a slab in our DFT code, with a search for lower electronic states, 3 runs (66 to 71 atoms): 16 to 431 s each on 16 vCPUs (AMD EPYC).", "r²SCAN+rVV10 single point on a slab in our DFT code, with a search for lower electronic states, 2 runs (66 to 71 atoms): 117 to 238 s each on 16 vCPUs (AMD EPYC).", "optB88-vdW single point on a slab in our DFT code, with a search for lower electronic states, 2 runs (66 to 71 atoms): 36 to 55 s each on 16 vCPUs (AMD EPYC).", "RPBE single point on a slab in our DFT code, with a search for lower electronic states, 2 runs (66 to 71 atoms): 34 to 62 s each on 16 vCPUs (AMD EPYC).", "searches for saddles and their ends with a learned potential, and not DFT (71 atoms): 24 s on one shared H100.", "rev-vdW-DF2 force constants of an adsorbate by finite differences in our DFT code (71 atoms): 582 s on 16 vCPUs (AMD EPYC)."]}